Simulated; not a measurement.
{"title": "CHF₃ breaking the Si–N back bond (to *NH) of (*N)₂(*NH)SiF, on amorphous Si₃N₄ with 4.3 F and 4.3 NH per nm², at site 2", "sort": "cleavage of a back bond", "process": "chemical etching, by neutral molecules or atoms in a vacuum, with no ions, light or solvent", "equation": "(*N)₂(*NH)SiF + CHF₃(g) → (*N)₂SiF₂ + *NH(CHF₂)", "notation": "A star marks an atom that is bound to the rest of the solid, a dot a dangling bond, and (g) one molecule or atom in the gas.", "surface": "amorphous Si₃N₄ with 4.3 F and 4.3 NH per nm². The values are those of this slab's site 2 alone, and a glass's other sites can differ widely, even with the same formula.", "molecules": ["CHF₃, trifluoromethane"], "series": [{"series": "A molecule breaks one of a surface atom's bonds (the proton's relay: none; the surface: amorphous Si₃N₄ with 4.3 F and 4.3 NH per nm²; the site: 2; the bond: to *NH (a back bond); the atom's end groups: F; the atom's bonds to the solid: 3)", "what_changes": "the etchant", "here": "CHF₃"}, {"series": "A molecule breaks one of a surface atom's bonds (the etchant: CHF₃; the proton's relay: none; the atom's end groups: F; the atom's bonds to the solid: 3; the kind of bond: one to the solid)", "what_changes": "the surface and its site", "here": "amorphous Si₃N₄ with 4.3 F and 4.3 NH per nm²; site 2; (*N)₂(*NH)SiF; bond to *NH (a back bond)"}, {"series": "A molecule breaks one of a surface atom's bonds (the etchant: CHF₃; the proton's relay: none; the surface: amorphous Si₃N₄ with 4.3 F and 4.3 NH per nm²; the site: 2; the atom's end groups at first: F; the kind of bond: one to the solid; the earlier steps' gas: HF)", "what_changes": "the number of earlier steps on that atom", "here": "0, (*N)₂(*NH)SiF, bond to *NH (a back bond)"}], "method": {"slab": "The slab was cut from a glass that learned NEP potentials quenched from the melt, and that r²SCAN+rVV10 relaxed to zero stress. Its lower part is held, and the cut bonds there are capped with H. The learned PET-MAD-S 1.6 annealed both the glass and the slab's top, and r²SCAN+rVV10 then chose among several forms. For this record DFT relaxed all but the 39 held atoms of the slab's 95 (Si₃₁N₄₁H₁₈F₅), in a periodic cell of 10.73 by 10.87 Å at 87° (1.16 nm²) that is 25 Å high. The cell's sides and the held atoms' places were set beforehand, with our DFT code, another plane-wave PAW code.", "dft": "Plane-wave PAW DFT in VASP 6.6.1, with a cutoff of 500 eV, the Γ point alone, Gaussian smearing of 0.01 eV and a dipole correction. Each gas is one molecule in a box, at the same cutoff. The PAW datasets are VASP's C_GW_new, F_GW_new, H_GW, N_GW_new and Si, whose projectors are applied in real space on slabs. Structures were converged on r²SCAN+rVV10's own forces, to 0.03 eV/Å unless a doubt says otherwise, by our optimiser, in which a learned potential only chooses the next point. Each energy is then a single point from a fresh start, with its total moment held at a whole number. Where a closed shell on a slab had orbitals that polarise easily, or a narrow gap, a start with opposed moments was tried too, and a triplet if that won, if the gap was narrow or, in r²SCAN+rVV10, if one atom had filled and empty levels close together. A molecule with a small gap was tried at other total moments. Other methods began from r²SCAN+rVV10's moments, and on a slab kept an open shell's total. The lowest state is given, and that search can miss a lower one. The values in HSE06-D3(BJ), rev-vdW-DF2 and RPBE are such single points on r²SCAN+rVV10's structures, and not those methods' own minima or saddles. RPBE has no dispersion term, so can put a state that dispersion binds, as it does a large adsorbed molecule, far too high. Short launches in RPBE start each run, seed its spins, and print the charges of r²SCAN+rVV10's orbitals, which they then hold still. Their energies and forces, of which VASP can warn, aren't used. HSE06's exact exchange is on VASP's coarser grid (PRECFOCK = Fast), which by an estimate puts about 1% of such cases off by 0.02 to 0.05 eV, or over 10% of a small value.", "search": "Paths were searched with the potential PET-MAD (PET-MAD-S 1.6, learned from r²SCAN without spin), with D3(BJ) added. From 1 choice of reacting atoms it relaxed 102 poses with the bonds half made, tried to climb from 12 of them to saddles, and drove the bonds from 26 other starts, and found 1 path. One of the lowest paths was then tried in DFT. Each saddle has a negative curvature in DFT, and was followed down on both sides. A lower path, or another reaction altogether, may exist. Any barrier between the gas and the path's start wasn't searched for in DFT. Beside those counts, a second search from 26 new starts, with another learned potential, offered DFT no further path. The lowest product was also sought by a second search, from new starts.", "zero_point_terms": "They are harmonic, from the vibrations of 12 atoms at and around the reacting bonds, with all the others held. DFT's are from central differences of 0.03 Å, which soften the turning of an X–H, so that a free H₂'s or HF's reads up to about 200i cm⁻¹. "}, "known_errors": ["Where 17 saddles from the same search were set against experiments, mostly for small molecules on silicon and metals, r²SCAN+rVV10's energy from the gas was off by 0.38 eV on average (70% of their mean size), and too low in 16. Against seven measured activation energies of eliminations from silanes, halodisilanes and germanes in the gas, r²SCAN+rVV10 with zero-point terms was off by 0.18 eV on average (8%), and missed our mark on the changes between like reactions (0.28 eV off, or about 100% of their mean size). On those molecules ωB97M-V (7%) and CCSD(T) (5%) met our marks. The highest step of one atom's removal didn't predict the measured activation energies of eight whole etches of Si and SiO₂, and missed our mark. Three of those, all by halogens or their atoms, had a stage for which no path to a stable product was found, and the other five were off by 0.8 eV on average (about 80%). These checks, and any counts of repeated searches, are from calculations in our DFT code, another code. The quickest 26 of 28 steps that were searched afresh in both codes had the same sort of outcome, though in one a search found only a part of the path. Their r²SCAN+rVV10 barriers and other energies differed by a mean 0.018 eV (under 2%), and by at most 0.05 eV but for two reaction energies (0.13 and 0.28 eV), whose searches probably found different products. The other 2 weren't compared.", "In a random 44 steps with a whole barrier, a harder search from another seed moved that by a mean 0.04 eV (3%), and lowered no highest saddle by over 0.05 eV, but in two it found only a barrier 0.3 or 0.5 eV (5 or 48%) higher. Of eight with a partial or stray path, it lowered one by 1.05 eV (75% of those barriers' mean). Of 11 with no barrier, it gave a saddle in one. ", "Energies are electronic ones, extrapolated to no smearing, with no zero-point, thermal or entropy terms and no spin–orbit coupling. They hold for this slab and coverage, and the slab's size wasn't varied for this case."], "doubts": ["This is one patch of 1.2 nm² of one glass, whose sites differ from each other and from other patches'. Its top has tetrahedra that share an edge, which may be unusually reactive.", "Some of these results are doubtful; see the notes after them."], "reacting_bonds": {"mechanism_searched": "The reacting Si atom gains F, and the N atom from which it parts gains CHF₂.", "site_and_mechanism": "directly", "bonds_to_form": ["Si62–F98", "N68–C96"], "bonds_to_break": ["F98–C96", "Si62–N68"]}, "outcome": "Two saddles were found on the path.", "values": [{"quantity": "barrier, with further reactions", "definition": "The energy of saddle 1 less that of the adsorbed complex. It's the path's largest rise from a minimum to a later saddle. The path itself starts 0.07 eV above the latter, and no barrier between those two was calculated. It isn't that of the equation as written, since other bonds have changed too (in saddle 1, N48–Si62 parted or parting).", "eV": {"r²SCAN+rVV10": 2.28, "HSE06-D3(BJ)": 2.61, "rev-vdW-DF2": 2.25, "RPBE": 2.29}, "agreement": "The slab's 3 methods with dispersion span 0.36 eV, or 16% of r²SCAN+rVV10's value.", "zero_point_term_to_add_eV": {"r²SCAN+rVV10": -0.04}}, {"quantity": "saddle's energy from the gas, with further reactions", "definition": "The energy of saddle 1 less that of the reactants apart. It's negative where the saddle lies below the gas's level. It isn't that of the equation as written, since other bonds have changed too (in saddle 1, N48–Si62 parted or parting).", "eV": {"r²SCAN+rVV10": 1.92, "HSE06-D3(BJ)": 2.3, "rev-vdW-DF2": 1.95, "RPBE": 2.41}, "agreement": "The slab's 3 methods with dispersion agree on the sign, and span 0.38 eV, or 20% of r²SCAN+rVV10's value. RPBE, without dispersion, has the same sign as r²SCAN+rVV10.", "zero_point_term_to_add_eV": {"r²SCAN+rVV10": -0.01}}, {"quantity": "reverse barrier, with further reactions", "definition": "The energy of saddle 1 less that of the path's end. It's the largest such rise on the way back from the path's end. It isn't that of the equation as written, since other bonds have changed too (in saddle 1, N48–Si62 parted or parting; in the path's end, Si62–F99 formed, and Si46–N55, N48–Si62 and C96–F99 parted).", "eV": {"r²SCAN+rVV10": 4.77, "HSE06-D3(BJ)": 4.74, "rev-vdW-DF2": 4.56, "RPBE": 4.6}, "agreement": "The slab's 3 methods with dispersion span 0.21 eV, or 4% of r²SCAN+rVV10's value.", "zero_point_term_to_add_eV": {"r²SCAN+rVV10": -0.03}}, {"quantity": "largest rise, with further reactions", "definition": "Each method's own largest rise from one state to a later one, between the reactants and the products, among the states that it calculated. In r²SCAN+rVV10 it's from the adsorbed complex to saddle 1. It isn't that of the equation as written, since other bonds have changed too (in saddle 1, N48–Si62 parted or parting).", "eV": {"r²SCAN+rVV10": 2.28, "HSE06-D3(BJ)": 2.61, "rev-vdW-DF2": 2.25, "RPBE": 2.41}, "agreement": "The slab's 3 methods with dispersion span 0.36 eV, or 16% of r²SCAN+rVV10's value.", "zero_point_term_to_add_eV": {"r²SCAN+rVV10": -0.04}}, {"quantity": "adsorption energy", "definition": "The energy of the adsorbed complex less that of the reactants apart. It's negative where the gas binds, before it reacts. Only places near the reacting sites were searched.", "eV": {"r²SCAN+rVV10": -0.36, "HSE06-D3(BJ)": -0.3, "rev-vdW-DF2": -0.3, "RPBE": 0.12}, "agreement": "The slab's 3 methods with dispersion agree on the sign, and span 0.06 eV, or 17% of r²SCAN+rVV10's value. RPBE, without dispersion, has the opposite sign to r²SCAN+rVV10.", "zero_point_term_to_add_eV": {"r²SCAN+rVV10": 0.03}}, {"quantity": "reaction energy, with further reactions", "definition": "The energy of the path's end less that of the reactants apart. It's negative where the step releases energy. The product is the minimum in which this path ends, and may not be the lowest. It isn't that of the equation as written, since other bonds have changed too (in the path's end, Si62–F99 formed, and Si46–N55, N48–Si62 and C96–F99 parted).", "eV": {"r²SCAN+rVV10": -2.84, "HSE06-D3(BJ)": -2.44, "rev-vdW-DF2": -2.6, "RPBE": -2.19}, "agreement": "The slab's 3 methods with dispersion agree on the sign, and span 0.40 eV, or 14% of r²SCAN+rVV10's value. RPBE, without dispersion, has the same sign as r²SCAN+rVV10.", "zero_point_term_to_add_eV": {"r²SCAN+rVV10": 0.02}}, {"quantity": "reaction energy to the lowest product found", "definition": "The same equation's energy, to the lowest product of a separate search over sites and conformers, which a learned potential proposed and DFT relaxed. No path to that product was calculated. This case's series take this value. Its route or site: directly. In it Si62 is bonded to F98, F92, N48, N56 and N54; N68 is bonded to H87, C96 and Si46; C96 is bonded to H97, F99, F100 and N68; F98 is bonded to Si62. The lowest product also has N54–Si62 formed, which its energy includes.", "eV": {"r²SCAN+rVV10": 1.43, "HSE06-D3(BJ)": 1.64, "rev-vdW-DF2": 1.46, "RPBE": 2.44}, "agreement": "The slab's 3 methods with dispersion agree on the sign, and span 0.21 eV, or 15% of r²SCAN+rVV10's value. RPBE, without dispersion, has the same sign as r²SCAN+rVV10."}], "notes": ["Where two minima follow each other on the path, the saddle between them wasn't located. They can differ in conformation or in bonding.", "No rate is given, since the barrier or the vibrations that were calculated don't support one.", "HSE06-D3(BJ)'s values, and any that build on them, are less sure for saddle 1, where r²SCAN+rVV10's gap is under 0.3 eV, since exact exchange on so few k-points can open a false gap."], "states": {"about": "All of these are r²SCAN+rVV10's, unless a key names another method. An atom's number is its place in the cell, and a bonded neighbour is any atom within about 1.3 times the sum of the covalent radii, which at a saddle can be a mere contact. Energies count from the surface before the step, with any arriving gas far away. An imaginary wavenumber is from DFT's curvature along a direction that the optimiser's model gave, so its size is roughly a lower limit. Stiff vibrations are the harmonic ones above 1300 cm⁻¹, of the atoms around the reacting bonds alone. A slab's gap and edges are those of the whole thin slab at its k-points, surface states and underside included, so they aren't the material's own. Where a molecule has no bound empty level, its LUMO is a state of its box. The dipole is the whole cell's, and is positive where its positive end is on top. Bader's charges are from VASP's smooth valence density, in basins that critic2 found, and in tests lay up to 0.23 e from those of our DFT code (about 6% of Si's, and 10% of H's). ", "in_order": [{"state": "the surface before the step", "is": "a minimum", "lengths_Å": {"Si62–N68": 1.69}, "stiff_vibrations_per_cm": [3591], "bonded_neighbours_Å": {"Si62": "F92 1.59, N68 1.69, N56 1.80, N48 1.84", "N68": "H87 1.01, Si62 1.69, Si46 1.71"}, "bader_charges_e": {"Si62": 3.11, "N68": -2.0}, "gap_eV": {"r²SCAN+rVV10": 4.04, "HSE06-D3(BJ)": 4.97}, "band_edges_from_the_vacuum_eV": {"r²SCAN+rVV10": {"highest_filled": -6.24, "lowest_empty": -2.2}, "HSE06-D3(BJ)": {"highest_filled": -6.93, "lowest_empty": -1.96}}, "dipole_e_Å": -0.63, "angles_deg": {"Si62–N68–Si46": 113}}, {"state": "the arriving gas", "is": "a molecule of CHF₃", "lengths_Å": {"F98–C96": 1.34}, "stiff_vibrations_per_cm": [1368, 1372, 3106], "bonded_neighbours_Å": {"C96": "H97 1.09, F98 1.34, F100 1.34, F99 1.34", "F98": "C96 1.34"}, "bader_charges_e": {"C96": 1.88, "F98": -0.67}, "homo_lumo_gap_eV": {"r²SCAN+rVV10": 9.81, "HSE06-D3(BJ)": 10.62}}, {"state": "the adsorbed complex", "is": "a minimum off the path, the lowest that was found with the gas whole, which may lie at another site", "energy_eV": -0.36, "lengths_Å": {"F98–C96": 1.36, "F98–H87": 2.15, "H97–F95": 2.43}, "stiff_vibrations_per_cm": [1349, 1367, 3153, 3541], "bonded_neighbours_Å": {"H87": "N68 1.01", "F95": "Si71 1.59", "C96": "H97 1.09, F100 1.33, F99 1.34, F98 1.36", "H97": "C96 1.09", "F98": "C96 1.36"}, "bader_charges_e": {"H87": 0.49, "F95": -0.84, "C96": 1.82, "H97": 0.17, "F98": -0.68, "sum over the atoms from the gas": -0.02}, "gap_eV": {"r²SCAN+rVV10": 4.06, "HSE06-D3(BJ)": 4.98}, "dipole_e_Å": -0.88}, {"state": "the path's start", "is": "a minimum", "energy_eV": -0.29, "lengths_Å": {"Si62–F98": 3.36, "N68–C96": 3.47, "F98–C96": 1.35, "Si62–N68": 1.69}}, {"state": "saddle 1", "is": "a saddle", "energy_eV": 1.92, "lengths_Å": {"Si62–F98": 1.69, "N68–C96": 2.97, "F98–C96": 2.09, "Si62–N68": 1.69}, "angles_deg": {"C96–F98–Si62": 104, "N68–Si62–F98": 95, "F98–C96–N68": 56, "Si62–N68–C96": 74}, "imaginary_wavenumber_per_cm": 213, "stiff_vibrations_per_cm": [1479, 2936, 3467], "bonded_neighbours_Å": {"Si62": "F92 1.59, F98 1.69, N56 1.68, N68 1.69", "N68": "H87 1.02, Si62 1.69, Si46 1.74", "C96": "H97 1.10, F100 1.26, F99 1.27", "F98": "Si62 1.69"}, "bader_charges_e": {"Si62": 3.17, "N68": -1.96, "C96": 1.55, "F98": -0.8, "sum over the atoms from the gas": -0.13}, "gap_eV": {"r²SCAN+rVV10": 0.03, "HSE06-D3(BJ)": 0.43}, "dipole_e_Å": 0.18, "other_bonds_since_the_reactants": "N48–Si62 parted"}, {"state": "intermediate 1", "is": "a minimum", "energy_eV": -0.82, "lengths_Å": {"Si62–F98": 1.57, "N68–C96": 1.53, "F98–C96": 2.93, "Si62–N68": 1.83}, "other_bonds_since_the_reactants": "Si46–N48 formed, and Si46–N55 and N48–Si62 parted"}, {"state": "intermediate 2", "is": "a minimum", "energy_eV": -2.39, "lengths_Å": {"Si62–F98": 1.58, "N68–C96": 1.42, "F98–C96": 2.89, "Si62–N68": 1.74}, "stiff_vibrations_per_cm": [1341, 1391, 3126, 3358], "bonded_neighbours_Å": {"Si62": "F98 1.58, F92 1.58, N56 1.69, N68 1.74", "N68": "C96 1.42, Si62 1.74, Si46 1.78", "C96": "H97 1.09, F99 1.36, F100 1.40, N68 1.42", "F98": "Si62 1.58"}, "bader_charges_e": {"Si62": 3.19, "N68": -1.89, "C96": 1.52, "F98": -0.84, "sum over the atoms from the gas": -0.5}, "gap_eV": {"r²SCAN+rVV10": 4.44, "HSE06-D3(BJ)": 5.16}, "dipole_e_Å": -0.85, "other_bonds_since_the_reactants": "Si46–N48 and N55–H87 formed, and Si46–N55, N48–Si62 and N68–H87 parted"}, {"state": "saddle 2", "is": "a saddle", "energy_eV": -1.29, "lengths_Å": {"Si62–F98": 1.6, "N68–C96": 1.31, "F98–C96": 3.03, "Si62–N68": 1.92}, "angles_deg": {"C96–F98–Si62": 56, "N68–Si62–F98": 106, "F98–C96–N68": 68, "Si62–N68–C96": 101}, "imaginary_wavenumber_per_cm": 305, "stiff_vibrations_per_cm": [1344, 1487, 3131, 3411], "bonded_neighbours_Å": {"Si62": "F98 1.60, F92 1.61, F99 1.76, N56 1.78, N68 1.92", "N68": "C96 1.31, Si46 1.78, Si62 1.92", "C96": "H97 1.09, N68 1.31, F100 1.33", "F98": "Si62 1.60"}, "bader_charges_e": {"Si62": 3.22, "N68": -1.88, "C96": 1.45, "F98": -0.84, "sum over the atoms from the gas": -0.57}, "gap_eV": {"r²SCAN+rVV10": 2.9, "HSE06-D3(BJ)": 3.98}, "dipole_e_Å": -0.77, "other_bonds_since_the_reactants": "Si46–N48, N55–H87 and Si62–F99 formed, and Si46–N55, N48–Si62, N68–H87 and C96–F99 parted"}, {"state": "the path's end", "is": "a minimum", "energy_eV": -2.84, "lengths_Å": {"Si62–F98": 1.57, "N68–C96": 1.23, "F98–C96": 3.09, "Si62–N68": 3.26}, "stiff_vibrations_per_cm": [1373, 1789, 3170, 3447], "bonded_neighbours_Å": {"Si62": "F98 1.57, F92 1.57, F99 1.57, N56 1.70", "N68": "C96 1.23, Si46 1.71", "C96": "H97 1.09, N68 1.23, F100 1.36", "F98": "Si62 1.57"}, "bader_charges_e": {"Si62": 3.24, "N68": -1.74, "C96": 1.44, "F98": -0.84, "sum over the atoms from the gas": -0.73}, "gap_eV": {"r²SCAN+rVV10": 3.77, "HSE06-D3(BJ)": 4.92}, "dipole_e_Å": -0.69, "other_bonds_since_the_reactants": "Si46–N48, N55–H87 and Si62–F99 formed, and Si46–N55, N48–Si62, N68–H87 and C96–F99 parted"}]}, "structures": {"about": "Positions in Å of the reacting groups and the atoms that hold them, with the vacuum along +z. The minima and saddles are r²SCAN+rVV10's. The slab is periodic in its plane, so two bonded atoms may be printed a cell apart.", "the path's start": "Si46 7.84 -0.53 11.51; N48 7.78 2.45 11.42; N56 4.75 1.27 12.21; Si62 6.46 1.74 12.48; N68 7.39 0.38 12.89; H87 7.37 -0.13 13.75; F92 6.31 2.77 13.70; C96 6.24 0.72 16.14; H97 6.69 1.69 15.93; F98 5.20 0.48 15.32; F99 5.82 0.64 17.40; F100 7.14 -0.27 15.94", "saddle 1": "Si46 7.80 -0.34 11.47; N48 8.06 2.30 11.30; N56 4.54 1.21 12.42; Si62 6.00 1.40 13.23; N68 7.31 0.35 12.99; H87 7.33 -0.40 13.67; F92 6.32 2.92 13.55; C96 7.63 1.46 15.73; H97 8.10 1.88 14.82; F98 5.79 1.00 14.86; F99 7.14 2.22 16.61; F100 7.88 0.29 16.13", "saddle 2": "Si46 7.70 0.42 11.26; N48 8.10 2.14 11.18; N56 4.61 1.15 12.37; Si62 5.75 1.30 13.73; N68 7.15 0.24 12.95; H87 8.39 -2.30 14.11; F92 5.46 2.86 13.98; C96 7.92 0.05 13.99; H97 8.99 0.24 14.04; F98 5.01 0.35 14.78; F99 7.11 1.56 14.81; F100 7.50 -0.71 14.99", "the path's end": "Si46 7.77 0.40 11.26; N48 8.10 2.13 11.17; N56 4.48 1.21 12.50; Si62 4.98 1.61 14.07; N68 7.58 0.02 12.92; H87 8.22 -2.04 14.03; F92 3.94 2.46 14.88; C96 8.16 0.27 13.98; H97 9.02 0.89 14.22; F98 5.21 0.29 14.89; F99 6.28 2.49 14.06; F100 7.75 -0.35 15.12"}, "notes_on_the_results": {"doubts": ["By saddle 1, N48–Si62 parted too. The equation doesn't show that, and the energies include it.", "By intermediate 1, Si46–N55 parted too. The equation doesn't show that, and the energies include it.", "By intermediate 2, N68–H87 parted too. The equation doesn't show that, and the energies include it.", "By the path's end, Si62–F99 formed, and C96–F99 parted too. The equation doesn't show that, and the energies include it.", "In saddle 1 the slab has no gap over its k-points, as where a carrier spreads through it, so its total moment is only the one that was imposed. ", "The single point of saddle 1 has a force of 0.37 eV/Å, where the run that made its structure had 0.03."]}, "run_times": ["search for the lowest product with the learned potential PET-MAD and D3(BJ) (100 atoms): 468 s on 16 vCPUs (AMD EPYC).", "search for the step's paths with the learned potential PET-MAD and D3(BJ) (100 atoms): 7,008 s on 16 vCPUs (Intel Xeon).", "starts for a second search with the learned potential PET-MAD and D3(BJ) (100 atoms): 494 s on 8 vCPUs (AMD EPYC).", "searches for saddles and their ends with a learned potential, and not DFT (100 atoms): 142 s on one shared H100.", "r²SCAN+rVV10 relaxation in VASP, with the learned potential PET-MAD choosing the steps, 8 runs (95 to 100 atoms): 179 to 694 s each on 32 vCPUs (AMD EPYC, Intel Xeon).", "r²SCAN+rVV10 single point in VASP, after a rough start in RPBE, 14 runs (95 to 100 atoms): 148 to 6,331 s each on 32 vCPUs (AMD EPYC, Intel Xeon).", "r²SCAN+rVV10 relaxation of a molecule in VASP, with the learned potential PET-MAD choosing the steps (5 atoms): 305 s on 8 vCPUs (AMD EPYC).", "r²SCAN+rVV10 single point of a molecule in VASP, after a rough start in RPBE (5 atoms): 122 s on 8 vCPUs (AMD EPYC).", "r²SCAN+rVV10 search for saddles and their ends in VASP, with the learned potential PET-MAD choosing the steps (100 atoms): 11,705 s on 32 vCPUs (AMD EPYC).", "first guesses at the step's saddles with the learned potential PET-MAD and D3(BJ) (100 atoms): 363 s on 16 vCPUs (Intel Xeon).", "relaxations with a learned potential, and not DFT (100 atoms): 54 s on one shared H100.", "checks of the proposed structures with the learned potential PET-MAD and D3(BJ) (100 atoms): 19 s on 8 vCPUs (AMD EPYC).", "rev-vdW-DF2 single point in VASP, after a rough start in RPBE, 7 runs (95 to 100 atoms): 145 to 1,272 s each on 16 vCPUs (AMD EPYC, Intel Xeon).", "RPBE single point in VASP, after a rough start in RPBE, 7 runs (95 to 100 atoms): 76 to 1,453 s each on 16 vCPUs (AMD EPYC, Intel Xeon).", "HSE06-D3(BJ) single point in VASP, after a rough start in RPBE, 7 runs (95 to 100 atoms): 199 to 552 s each on 32 vCPUs (AMD EPYC, Intel Xeon).", "rev-vdW-DF2 single point of a molecule in VASP, after a rough start in RPBE (5 atoms): 44 s on 8 vCPUs (Intel Xeon).", "RPBE single point of a molecule in VASP, after a rough start in RPBE (5 atoms): 19 s on 8 vCPUs (Intel Xeon).", "HSE06-D3(BJ) single point of a molecule in VASP, after a rough start in RPBE (5 atoms): 35 s on 8 vCPUs (Intel Xeon).", "r²SCAN+rVV10 force constants by finite differences in VASP, 6 runs (95 to 100 atoms): 1,469 to 8,794 s each on 32 vCPUs (AMD EPYC, Intel Xeon).", "r²SCAN+rVV10 force constants by finite differences in VASP (5 atoms): 660 s on 8 vCPUs (AMD EPYC)."]}